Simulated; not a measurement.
{"material": "amorphous SiO₂/largely crystalline HfO₂ with an oxide layer of 75% Yb and 25% Ta", "family": "dipole layers between amorphous silica and largely crystalline hafnia", "design": {"dopant": "Yb", "codopant": "Ta", "share": 25}, "added_cations_1e14_per_cm2": {"Ta": 1.81, "Yb": 5.44}, "method": "Learned potentials made this structure. NEP89 quenched the two films, and PET-MAD relaxed them, and then, with every mass set to 25 u, melted the middle of the stack at 5000 K, held it at 3200 K for 4.5 ps, cooled it to 1400 K in 9 ps and then to 100 K, and relaxed it. r²SCAN in VASP at 420 eV (PAW, Γ point, dipole correction) then relaxed it for up to 12 steps, towards 0.12 eV/Å. Atoms tagged 0 stayed where the potentials put them, and those tagged 2 moved as one body. A threshold shift is the vacuum step of a blank, which is the same stack with a layer of HfO₂, less this stack's. The learned potential is poor for open 4f shells, so it melted Lu in place of Yb, and only the DFT relaxation tells the two apart. There Yb is trivalent, with its 4f electrons held in the core, so their levels are left out of the gap. Our DFT code has no PAW file of Eu, Gd or Yb with 4f in the core, so VASP calculated these cells. The undoped ones are our DFT code's.", "check_against_measurements": "This method missed its check: for six elements, differences between mean shifts were 0.32 V off, where 0.25 was allowed and predicting no change gives 0.44. That supports a large change's direction, and not its size. The other quantities are unchecked. No measured shift was compared for Yb.", "limits": "There is no silicon channel, gate metal or fixed charge, and the layer was put at the interface by hand. The potentials have no explicit long-range electrostatics. PET-MAD's energies favour large dipoles more than r²SCAN's do, so it probably exaggerates differences between layers. The slab's free faces can set its gap. The melt's height is fixed by an assumed volume for each oxide, which the added thickness mostly repeats.", "note": "This is one small glass. Its step scatters from glass to glass by 0.6 to 1.2 V, depending on the layer, so only the mean of many is a prediction. A state's shares are of its weight inside VASP's PAW spheres, and another division would give other shares.", "zero_of_the_shifts": "The blank only adds HfO₂ to HfO₂, which should shift nothing, yet its vacuum step lies 0.26 ± 0.05 V from that of the stack with no layer, for an unknown cause. So the zero of these shifts is unsure by about that much, and those from the blank were mostly more negative than the measured ones.", "threshold_shift_of_all_cells_V": {"mean": 0.003, "standard_error": 0.075, "cells": 128, "mean_from_the_stack_with_no_layer": 0.268}, "r2SCAN": {"vacuum_step_hafnia_less_silica_eV": -0.772, "slab_gap_eV": 4.232, "highest_filled_state_shares": {"O": 0.94, "Si": 0.0, "Hf": 0.06, "Yb": 0.0, "Ta": 0.0}, "lowest_empty_state_shares": {"O": 0.17, "Si": 0.0, "Hf": 0.05, "Yb": 0.26, "Ta": 0.52}, "threshold_shift_V": -0.905, "largest_force_left_eV_per_angstrom": 0.17, "dopants": {"Ta": {"effective_coordination_number": 5.11, "oxygen_bond_angstrom": 1.95, "share_of_its_oxygens_on_Si": 0.18, "share_of_its_oxygens_on_Hf": 0.55}, "Yb": {"effective_coordination_number": 5.0, "oxygen_bond_angstrom": 2.208, "share_of_its_oxygens_on_Si": 0.33, "share_of_its_oxygens_on_Hf": 0.59}}, "Si_O_Si_bridges": 43, "oxygens_on_one_Si": 10, "O_O_bonds": 0}, "structure_from_the_learned_potentials": {"cell_angstrom": [10.5, 10.5, 29.0], "elements": "O O O O Si O O Si Si Si O O Si O O O O Si Si O O O O O Si Si O Si O O O O O Si Si Si O Si Si Si Si O O O O O O Si O O O O O O O O O O Si Si Si O O Si O O Si O O O Si O O O Hf O O Hf O O O Hf O O Hf O Hf Hf O O O O Hf Hf Hf O O O Hf Hf O O O O O O O Hf Hf Hf Hf O O Hf Hf O O O O Hf O O Hf Hf O Hf O Hf O O O Hf O O O O O O Hf O O O O O Yb O O O Yb Yb Yb O O O O Yb Ta O O O Yb O O O Ta O", "tags": "0100101111100111011011101001101010000000011100100110101000010000011011102121121212222122211211122112222222111111122211111211211212121212222212111111111111111111111111", "positions_angstrom": [[6.782, 2.084, 7.277], [9.21, 7.882, 10.586], [2.41, 1.189, 8.075], [6.141, 0.869, 5.038], [8.164, 9.614, 14.657], [6.708, 7.78, 6.306], [2.03, 8.774, 15.048], [0.051, 2.034, 10.663], [10.106, 4.993, 9.55], [5.698, 8.957, 12.87], [4.492, 6.232, 9.687], [4.824, 8.987, 5.159], [7.979, 6.825, 6.724], [5.235, 2.31, 11.731], [6.744, 7.21, 10.082], [0.412, 5.912, 10.62], [10.348, 5.186, 7.959], [2.515, 0.463, 9.494], [8.257, 7.057, 9.583], [9.706, 1.882, 7.68], [1.592, 1.453, 10.436], [7.149, 8.858, 13.6], [8.554, 5.454, 9.722], [5.014, 4.557, 7.475], [5.303, 0.921, 10.911], [10.426, 5.354, 6.344], [1.465, 5.712, 5.892], [10.176, 7.009, 11.651], [2.058, 9.44, 9.174], [2.702, 5.34, 8.17], [10.331, 3.448, 9.977], [10.083, 3.88, 5.788], [3.241, 3.896, 12.288], [9.359, 0.531, 8.514], [7.016, 2.098, 5.665], [4.957, 0.007, 5.766], [5.346, 5.989, 5.216], [6.513, 0.741, 8.134], [1.21, 9.049, 7.798], [5.143, 7.518, 5.826], [9.977, 2.309, 6.134], [5.266, 7.591, 12.091], [9.695, 2.43, 15.975], [0.699, 8.102, 12.192], [9.336, 6.486, 5.849], [7.905, 10.429, 8.153], [3.92, 0.481, 10.226], [2.366, 6.455, 7.043], [0.948, 1.643, 5.799], [5.772, 10.23, 11.881], [6.288, 1.131, 9.666], [7.331, 5.355, 6.913], [5.667, 8.971, 16.986], [8.602, 1.874, 5.325], [4.184, 3.668, 9.818], [1.222, 7.476, 7.588], [6.362, 3.542, 5.264], [3.753, 7.246, 6.689], [2.174, 0.802, 6.479], [5.538, 6.514, 10.891], [5.979, 4.816, 6.194], [10.334, 9.829, 8.073], [5.356, 10.391, 7.363], [4.13, 4.898, 8.791], [1.809, 9.721, 6.45], [1.187, 0.856, 14.353], [4.571, 3.781, 11.426], [3.577, 0.885, 5.658], [9.547, 0.885, 10.087], [5.648, 5.034, 11.619], [6.812, 7.856, 16.647], [8.545, 7.534, 8.044], [7.674, 5.512, 22.136], [7.371, 6.958, 17.988], [2.422, 6.631, 22.432], [2.398, 6.771, 20.371], [7.952, 0.676, 14.874], [9.424, 1.38, 22.434], [5.958, 6.749, 20.321], [7.672, 8.038, 21.944], [6.379, 6.58, 15.733], [4.172, 4.048, 23.532], [4.164, 2.791, 21.949], [5.922, 8.004, 23.895], [2.422, 1.382, 22.434], [2.15, 6.559, 16.4], [5.924, 6.63, 22.427], [4.171, 9.297, 23.53], [2.425, 5.197, 23.962], [2.679, 8.608, 18.658], [7.92, 9.633, 18.814], [0.669, 8.038, 21.946], [7.522, 7.978, 19.872], [9.423, 5.544, 17.789], [4.12, 2.632, 19.813], [5.925, 5.196, 23.956], [0.67, 2.788, 21.951], [5.548, 9.225, 19.644], [6.124, 0.267, 18.442], [5.923, 1.38, 22.432], [9.423, 2.752, 23.904], [2.42, 8.004, 23.902], [5.922, 10.444, 23.959], [2.423, 10.446, 23.96], [4.172, 0.265, 22.14], [7.672, 2.788, 21.948], [0.66, 4.644, 17.946], [5.926, 5.149, 17.643], [4.127, 2.069, 16.2], [0.87, 1.394, 16.297], [4.15, 7.702, 19.787], [0.139, 9.681, 19.798], [7.819, 1.6, 18.169], [0.672, 9.293, 23.531], [7.673, 9.292, 23.529], [9.423, 10.443, 23.961], [2.244, 3.028, 16.258], [10.448, 10.144, 16.864], [4.398, 6.534, 18.037], [7.72, 2.892, 19.79], [9.33, 7.032, 20.244], [7.673, 0.263, 22.142], [0.774, 7.893, 19.7], [2.557, 4.833, 17.248], [9.422, 8.001, 23.898], [9.638, 0.347, 18.654], [2.917, 4.059, 19.111], [7.674, 4.046, 23.529], [4.537, 4.12, 16.669], [9.421, 5.195, 23.958], [6.013, 1.482, 20.224], [0.673, 4.045, 23.535], [2.449, 1.754, 20.364], [5.921, 2.756, 23.9], [7.686, 4.259, 16.997], [0.673, 0.262, 22.141], [0.674, 5.51, 22.142], [2.421, 2.755, 23.906], [9.424, 6.629, 22.429], [4.164, 8.04, 21.946], [9.357, 1.666, 20.308], [4.172, 5.514, 22.141], [10.412, 7.344, 17.954], [0.568, 1.754, 18.265], [0.309, 10.073, 12.663], [7.583, 3.601, 14.4], [4.622, 9.204, 14.068], [9.232, 6.294, 12.768], [3.433, 8.223, 16.755], [8.053, 5.678, 14.367], [2.202, 2.158, 12.773], [2.467, 10.437, 12.511], [3.0, 0.294, 16.273], [8.08, 8.668, 16.02], [0.041, 1.917, 12.255], [0.783, 3.182, 19.743], [7.824, 2.463, 15.803], [3.796, 1.583, 14.235], [5.947, 3.96, 19.252], [9.472, 6.11, 15.824], [0.144, 8.041, 15.909], [6.088, 1.693, 16.304], [9.074, 4.272, 19.43], [4.393, 1.42, 18.204], [3.011, 10.228, 14.324], [9.667, 9.25, 14.217]]}, "structure_after_r2SCAN": {"cell_angstrom": [10.5, 10.5, 29.0], "elements": "O O O O Si O O Si Si Si O O Si O O O O Si Si O O O O O Si Si O Si O O O O O Si Si Si O Si Si Si Si O O O O O O Si O O O O O O O O O O Si Si Si O O Si O O Si O O O Si O O O Hf O O Hf O O O Hf O O Hf O Hf Hf O O O O Hf Hf Hf O O O Hf Hf O O O O O O O Hf Hf Hf Hf O O Hf Hf O O O O Hf O O Hf Hf O Hf O Hf O O O Hf O O O O O O Hf O O O O O Yb O O O Yb Yb Yb O O O O Yb Ta O O O Yb O O O Ta O", "tags": "0100101111100111011011101001101010000000011100100110101000010000011011102121121212222122211211122112222222111111122211111211211212121212222212111111111111111111111111", "positions_angstrom": [[6.782, 2.084, 7.277], [9.21, 7.839, 10.605], [2.41, 1.189, 8.075], [6.141, 0.869, 5.038], [8.158, 9.418, 14.675], [6.708, 7.78, 6.306], [2.035, 8.576, 15.089], [0.042, 2.015, 10.682], [10.094, 4.96, 9.545], [5.679, 8.919, 12.866], [4.494, 6.236, 9.661], [4.824, 8.987, 5.159], [7.979, 6.825, 6.724], [5.258, 2.301, 11.73], [6.744, 7.183, 10.091], [0.408, 5.866, 10.619], [10.348, 5.186, 7.959], [2.515, 0.463, 9.505], [8.253, 7.038, 9.586], [9.706, 1.882, 7.68], [1.579, 1.439, 10.44], [7.126, 8.739, 13.583], [8.543, 5.43, 9.705], [5.014, 4.557, 7.475], [5.308, 0.902, 10.928], [10.426, 5.354, 6.344], [1.465, 5.712, 5.892], [10.182, 6.954, 11.661], [2.071, 9.437, 9.165], [2.702, 5.34, 8.17], [10.311, 3.416, 9.973], [10.083, 3.88, 5.788], [3.213, 3.797, 12.301], [9.359, 0.531, 8.514], [7.016, 2.098, 5.665], [4.957, 0.007, 5.766], [5.346, 5.989, 5.216], [6.513, 0.741, 8.134], [1.21, 9.049, 7.798], [5.143, 7.518, 5.826], [9.977, 2.309, 6.134], [5.216, 7.585, 12.061], [9.696, 2.212, 16.048], [0.706, 8.048, 12.196], [9.336, 6.486, 5.849], [7.905, 10.429, 8.153], [3.907, 0.48, 10.261], [2.366, 6.455, 7.043], [0.948, 1.643, 5.799], [5.79, 10.206, 11.889], [6.271, 1.116, 9.664], [7.331, 5.355, 6.913], [5.64, 8.72, 17.018], [8.602, 1.874, 5.325], [4.164, 3.668, 9.821], [1.222, 7.476, 7.588], [6.362, 3.542, 5.264], [3.753, 7.246, 6.689], [2.174, 0.802, 6.479], [5.517, 6.502, 10.887], [5.979, 4.816, 6.194], [10.334, 9.829, 8.073], [5.356, 10.391, 7.363], [4.13, 4.898, 8.791], [1.809, 9.721, 6.45], [1.1, 0.679, 14.382], [4.544, 3.748, 11.432], [3.577, 0.885, 5.658], [9.54, 0.867, 10.091], [5.599, 5.021, 11.617], [6.787, 7.612, 16.645], [8.545, 7.534, 8.044], [7.643, 5.229, 22.122], [7.33, 6.712, 17.986], [2.391, 6.348, 22.419], [2.366, 6.502, 20.365], [7.966, 0.482, 14.886], [9.393, 1.097, 22.42], [5.925, 6.454, 20.309], [7.64, 7.756, 21.93], [6.362, 6.358, 15.707], [4.141, 3.765, 23.519], [4.133, 2.508, 21.936], [5.891, 7.721, 23.882], [2.39, 1.1, 22.42], [2.107, 6.329, 16.43], [5.893, 6.347, 22.414], [4.14, 9.014, 23.517], [2.394, 4.914, 23.949], [2.673, 8.334, 18.659], [7.895, 9.353, 18.856], [0.638, 7.755, 21.933], [7.491, 7.689, 19.878], [9.42, 5.309, 17.821], [4.098, 2.329, 19.81], [5.894, 4.913, 23.943], [0.639, 2.506, 21.938], [5.54, 8.919, 19.691], [6.1, -0.046, 18.522], [5.892, 1.098, 22.419], [9.392, 2.47, 23.891], [2.389, 7.722, 23.888], [5.891, 10.162, 23.946], [2.392, 10.164, 23.947], [4.141, -0.017, 22.127], [7.641, 2.505, 21.935], [0.668, 4.457, 18.032], [5.907, 4.883, 17.698], [4.112, 1.894, 16.215], [0.864, 1.164, 16.354], [4.114, 7.416, 19.791], [0.109, 9.416, 19.779], [7.744, 1.307, 18.169], [0.641, 9.01, 23.518], [7.642, 9.01, 23.516], [9.392, 10.16, 23.947], [2.204, 2.832, 16.29], [10.417, 9.909, 16.873], [4.358, 6.26, 18.046], [7.696, 2.598, 19.786], [9.304, 6.741, 20.229], [7.642, -0.02, 22.129], [0.742, 7.64, 19.704], [2.537, 4.613, 17.288], [9.39, 7.719, 23.885], [9.595, 0.08, 18.652], [2.913, 3.754, 19.12], [7.643, 3.764, 23.516], [4.505, 3.914, 16.696], [9.39, 4.913, 23.945], [5.977, 1.181, 20.246], [0.642, 3.762, 23.522], [2.435, 1.459, 20.357], [5.89, 2.473, 23.887], [7.647, 4.027, 17.016], [0.642, -0.021, 22.128], [0.643, 5.228, 22.129], [2.39, 2.472, 23.892], [9.393, 6.346, 22.416], [4.133, 7.758, 21.933], [9.304, 1.375, 20.307], [4.14, 5.231, 22.128], [10.374, 7.116, 17.964], [0.517, 1.499, 18.296], [0.224, 9.995, 12.676], [7.698, 3.451, 14.353], [4.6, 9.152, 14.056], [9.247, 6.216, 12.77], [3.42, 7.957, 16.744], [8.065, 5.53, 14.352], [2.169, 2.082, 12.849], [2.383, 10.358, 12.524], [2.921, 0.157, 16.277], [8.044, 8.447, 16.018], [0.023, 1.892, 12.274], [0.774, 2.924, 19.754], [7.833, 2.303, 15.774], [3.725, 1.456, 14.255], [5.917, 3.655, 19.258], [9.452, 5.881, 15.864], [0.137, 7.812, 15.922], [6.054, 1.62, 16.147], [9.024, 3.98, 19.403], [4.447, 1.158, 18.169], [2.932, 10.084, 14.337], [9.655, 9.033, 14.225]]}, "run_times": ["melt and quench of 2 cells with the learned potential PET-MAD, 64 runs (166 atoms): 2,061 to 5,567 s each on 4 vCPUs (AMD EPYC, Intel Xeon).", "r²SCAN relaxation in VASP, 128 runs (166 atoms): 935 to 7,889 s each on 16 vCPUs (AMD EPYC, Intel Xeon).", "HSE06 single point in VASP, 4 runs (166 atoms): 1,552 to 1,945 s each on 16 vCPUs (AMD EPYC)."]}